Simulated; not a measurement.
{"material": "amorphous SiO₂/largely crystalline HfO₂ with an oxide layer of 50% In and 50% Sc", "family": "dipole layers between amorphous silica and largely crystalline hafnia", "design": {"dopant": "In", "codopant": "Sc", "share": 50}, "added_cations_1e14_per_cm2": {"In": 3.63, "Sc": 3.63}, "method": "Learned potentials made this structure. NEP89 quenched the two films, and PET-MAD relaxed them, and then, with every mass set to 25 u, melted the middle of the stack at 5000 K, held it at 3200 K for 4.5 ps, cooled it to 1400 K in 9 ps and then to 100 K, and relaxed it. r²SCAN at 500 eV (PAW, Γ point, dipole correction) then relaxed it for up to 12 steps, towards 0.12 eV/Å. Atoms tagged 0 stayed where the potentials put them, and those tagged 2 moved as one body. The undoped stacks' and crystalline oxides' values were calculated beforehand in the DFT code, with the same PAW files. A threshold shift is the vacuum step of a blank, which is the same stack with a layer of HfO₂, less this stack's.", "check_against_measurements": "This method missed its check: for six elements, differences between mean shifts were 0.32 V off, where 0.25 was allowed and predicting no change gives 0.44. That supports a large change's direction, and not its size. The other quantities are unchecked. No measured shift was compared for In. Measured with Sc alone, in other stacks: −0.05 V for a whole film of its oxide, with fixed charge taken out (Adachi et al., ECS Transactions 11(4), 157, 2007).", "limits": "There is no silicon channel, gate metal or fixed charge, and the layer was put at the interface by hand. The potentials have no explicit long-range electrostatics. PET-MAD's energies favour large dipoles more than r²SCAN's do, so it probably exaggerates differences between layers. The slab's free faces can set its gap. The melt's height is fixed by an assumed volume for each oxide, which the added thickness mostly repeats.", "note": "This is one small glass. Its step scatters from glass to glass by 0.6 to 1.2 V, depending on the layer, so only the mean of many is a prediction. A state's shares are as the DFT code divides it among the atoms, and another division would give other shares.", "zero_of_the_shifts": "The blank only adds HfO₂ to HfO₂, which should shift nothing, yet its vacuum step lies 0.26 ± 0.05 V from that of the stack with no layer, for an unknown cause. So the zero of these shifts is unsure by about that much, and those from the blank were mostly more negative than the measured ones. This layer's mean shift is negative from the blank and positive from the stack with no layer, so the calculation doesn't show which way it moves a threshold.", "threshold_shift_of_all_cells_V": {"mean": -0.08, "standard_error": 0.066, "cells": 127, "mean_from_the_stack_with_no_layer": 0.192}, "r2SCAN": {"vacuum_step_hafnia_less_silica_eV": -1.124, "slab_gap_eV": 3.207, "highest_filled_state_shares": {"O": 0.95, "Si": 0.0, "Hf": 0.02, "In": 0.01, "Sc": 0.02}, "lowest_empty_state_shares": {"O": 0.5, "Si": 0.02, "Hf": 0.05, "In": 0.37, "Sc": 0.07}, "threshold_shift_V": -0.803, "largest_force_left_eV_per_angstrom": 0.109, "dopants": {"In": {"effective_coordination_number": 4.59, "oxygen_bond_angstrom": 2.124, "share_of_its_oxygens_on_Si": 0.22, "share_of_its_oxygens_on_Hf": 0.67}, "Sc": {"effective_coordination_number": 4.58, "oxygen_bond_angstrom": 2.068, "share_of_its_oxygens_on_Si": 0.18, "share_of_its_oxygens_on_Hf": 0.65}}, "Si_O_Si_bridges": 43, "oxygens_on_one_Si": 10, "O_O_bonds": 0}, "structure_from_the_learned_potentials": {"cell_angstrom": [10.5, 10.5, 29.0], "elements": "O O O O Si O O Si Si Si O O Si O O O O Si Si O O O O O Si Si O Si O O O O O Si Si Si O Si Si Si Si O O O O O O Si O O O O O O O O O O Si Si Si O O Si O O Si O O O Si O O O O O Hf O O Hf O O O O Hf O O O O O O O Hf O Hf O Hf O O Hf O O Hf Hf Hf Hf O Hf Hf O O Hf O O Hf O O O O O O Hf Hf O Hf O O O O O Hf Hf Hf O O Hf O Hf O O Hf O O O O O O In O O O O In O O O Sc In In O Sc Sc O Sc", "tags": "10110100000110001001000101100101011111111000110110010101111011101001000121111222212212211111221112221112111221121212212121112112121222221221122211111111111111111111", "positions_angstrom": [[2.037, 5.629, 12.946], [8.428, 9.501, 7.454], [1.24, 2.531, 9.645], [0.832, 3.549, 12.161], [6.46, 1.243, 5.978], [8.364, 4.319, 15.084], [7.334, 5.438, 5.695], [0.918, 10.482, 6.492], [5.293, 10.36, 8.222], [8.407, 6.592, 6.153], [3.147, 2.494, 6.061], [2.09, 1.361, 11.954], [7.201, 8.08, 11.381], [2.041, 4.934, 6.031], [6.105, 4.55, 7.944], [6.341, 0.931, 7.57], [5.188, 10.371, 9.785], [0.314, 2.493, 8.304], [7.405, 8.448, 8.15], [2.192, 7.572, 10.487], [0.814, 1.424, 7.214], [8.409, 8.034, 5.322], [5.873, 8.886, 7.761], [4.89, 5.274, 10.126], [0.693, 5.272, 6.899], [5.018, 10.206, 11.365], [5.324, 1.219, 11.924], [3.574, 0.929, 6.106], [9.287, 2.164, 8.698], [5.184, 2.709, 9.708], [3.861, 0.274, 7.582], [1.314, 9.119, 12.703], [2.281, 0.068, 5.594], [0.244, 9.449, 9.19], [3.353, 4.991, 13.691], [0.724, 5.157, 12.128], [6.444, 3.758, 11.692], [1.002, 6.808, 9.631], [8.978, 1.29, 10.037], [0.579, 8.832, 16.647], [2.113, 9.032, 11.307], [7.872, 6.982, 7.645], [10.147, 10.115, 5.543], [5.003, 0.852, 5.308], [8.357, 8.184, 12.518], [10.326, 7.919, 9.512], [0.218, 3.897, 7.563], [6.114, 2.305, 10.987], [3.605, 9.549, 11.688], [9.927, 5.966, 6.128], [1.153, 6.205, 8.126], [6.087, 9.128, 11.9], [7.592, 0.254, 5.317], [1.429, 9.972, 10.156], [3.555, 4.084, 8.071], [7.462, 1.541, 10.505], [0.249, 1.913, 14.548], [9.888, 5.376, 13.004], [0.971, 2.214, 11.233], [6.264, 4.364, 6.313], [5.667, 5.212, 11.545], [9.428, 10.302, 9.6], [0.551, 5.602, 10.6], [4.898, 4.13, 8.985], [9.927, 1.656, 11.299], [6.743, 2.852, 5.863], [3.355, 4.049, 6.446], [1.503, 9.85, 17.532], [0.94, 9.397, 7.696], [4.732, 4.597, 5.757], [8.635, 9.6, 5.845], [7.449, 8.338, 9.798], [4.487, 9.501, 21.877], [7.249, 5.999, 17.305], [9.553, 5.952, 18.506], [4.284, 6.201, 17.384], [9.612, 2.628, 18.991], [7.256, 0.755, 23.637], [1.958, 9.5, 21.671], [0.716, 2.502, 23.259], [7.255, 7.757, 23.648], [5.834, 4.704, 19.386], [7.255, 4.25, 23.643], [4.812, 4.256, 23.685], [0.639, 1.224, 16.412], [4.812, 7.75, 23.688], [4.491, 2.504, 21.872], [8.446, 7.707, 20.106], [9.15, 0.795, 19.901], [8.324, 4.041, 19.977], [4.273, 9.606, 18.44], [4.148, 2.051, 18.083], [5.96, 2.502, 23.266], [9.734, 9.501, 21.88], [5.614, 0.57, 17.911], [7.223, 9.692, 18.456], [4.218, 6.022, 19.351], [4.813, 0.754, 23.688], [7.206, 6.01, 21.688], [5.959, 9.501, 23.269], [6.772, 6.443, 11.621], [3.367, 7.8, 20.116], [3.94, 2.545, 15.985], [0.71, 6.002, 23.262], [2.478, 2.675, 19.2], [9.086, 9.349, 19.169], [2.841, 0.779, 20.064], [3.372, 7.752, 22.156], [5.955, 6.003, 23.269], [3.393, 4.254, 20.086], [0.592, 3.944, 19.586], [8.619, 7.754, 22.17], [9.582, 8.901, 17.3], [7.205, 9.503, 21.684], [7.483, 5.941, 19.338], [4.489, 6.004, 21.869], [10.068, 4.256, 23.69], [0.577, 8.256, 19.584], [2.009, 7.755, 23.635], [0.891, 1.686, 18.4], [9.735, 6.005, 21.876], [0.58, 6.129, 19.749], [2.398, 9.449, 19.373], [5.742, 0.886, 19.966], [3.375, 4.253, 22.154], [7.133, 2.172, 18.051], [3.253, 3.483, 14.233], [1.962, 2.504, 21.671], [5.88, 7.204, 19.616], [2.009, 4.249, 23.628], [5.708, 5.684, 16.01], [3.377, 0.752, 22.154], [8.623, 4.254, 22.168], [10.068, 0.753, 23.688], [9.738, 2.506, 21.876], [0.714, 9.5, 23.261], [5.66, 3.738, 15.834], [8.626, 0.753, 22.166], [2.009, 0.75, 23.625], [0.297, 9.856, 15.345], [2.261, 5.66, 16.611], [1.959, 6.008, 21.675], [10.066, 7.75, 23.692], [7.211, 2.508, 21.682], [9.508, 2.461, 16.97], [6.436, 6.547, 14.47], [4.59, 5.302, 12.703], [8.677, 9.379, 14.652], [3.612, 5.865, 15.052], [9.026, 7.418, 14.994], [1.19, 7.408, 16.388], [5.513, 1.2, 16.014], [5.793, 9.205, 19.998], [2.589, 3.69, 17.154], [2.505, 1.113, 15.55], [8.08, 0.693, 15.101], [6.348, 2.785, 19.802], [1.62, 0.427, 13.696], [9.235, 5.937, 16.447], [0.521, 4.918, 15.809], [7.426, 2.368, 16.011], [8.128, 6.348, 13.548], [2.12, 6.059, 18.605], [10.157, 3.798, 14.425]]}, "structure_after_r2SCAN": {"cell_angstrom": [10.5, 10.5, 29.0], "elements": "O O O O Si O O Si Si Si O O Si O O O O Si Si O O O O O Si Si O Si O O O O O Si Si Si O Si Si Si Si O O O O O O Si O O O O O O O O O O Si Si Si O O Si O O Si O O O Si O O O O O Hf O O Hf O O O O Hf O O O O O O O Hf O Hf O Hf O O Hf O O Hf Hf Hf Hf O Hf Hf O O Hf O O Hf O O O O O O Hf Hf O Hf O O O O O Hf Hf Hf O O Hf O Hf O O Hf O O O O O O In O O O O In O O O Sc In In O Sc Sc O Sc", "tags": "10110100000110001001000101100101011111111000110110010101111011101001000121111222212212211111221112221112111221121212212121112112121222221221122211111111111111111111", "positions_angstrom": [[2.059, 5.543, 12.853], [8.428, 9.501, 7.454], [1.231, 2.512, 9.648], [0.772, 3.491, 12.148], [6.46, 1.243, 5.978], [8.311, 4.14, 14.979], [7.334, 5.438, 5.695], [0.918, 10.482, 6.492], [5.293, 10.36, 8.222], [8.407, 6.592, 6.153], [3.147, 2.494, 6.061], [2.079, 1.317, 11.942], [7.197, 8.061, 11.374], [2.041, 4.934, 6.031], [6.105, 4.55, 7.944], [6.341, 0.931, 7.57], [5.207, 10.376, 9.784], [0.314, 2.493, 8.304], [7.405, 8.448, 8.15], [2.233, 7.534, 10.436], [0.814, 1.424, 7.214], [8.409, 8.034, 5.322], [5.873, 8.886, 7.761], [4.869, 5.268, 10.123], [0.693, 5.272, 6.899], [5.037, 10.206, 11.363], [5.343, 1.221, 11.916], [3.574, 0.929, 6.106], [9.287, 2.164, 8.698], [5.173, 2.7, 9.693], [3.861, 0.274, 7.582], [1.347, 9.014, 12.658], [2.281, 0.068, 5.594], [0.255, 9.427, 9.189], [3.326, 4.865, 13.635], [0.704, 5.104, 12.098], [6.512, 3.747, 11.615], [1.008, 6.785, 9.629], [8.976, 1.26, 10.012], [0.514, 8.664, 16.547], [2.151, 8.98, 11.269], [7.872, 6.982, 7.645], [10.147, 10.115, 5.543], [5.003, 0.852, 5.308], [8.354, 8.128, 12.508], [10.337, 7.901, 9.527], [0.218, 3.897, 7.563], [6.129, 2.288, 10.95], [3.629, 9.528, 11.659], [9.927, 5.966, 6.128], [1.153, 6.205, 8.126], [6.11, 9.132, 11.897], [7.592, 0.254, 5.317], [1.45, 9.936, 10.144], [3.555, 4.084, 8.071], [7.453, 1.495, 10.46], [0.209, 1.769, 14.473], [9.874, 5.323, 12.97], [0.954, 2.159, 11.226], [6.264, 4.364, 6.313], [5.672, 5.172, 11.525], [9.439, 10.28, 9.574], [0.546, 5.57, 10.576], [4.898, 4.13, 8.985], [9.913, 1.599, 11.286], [6.743, 2.852, 5.863], [3.355, 4.049, 6.446], [1.409, 9.69, 17.45], [0.94, 9.397, 7.696], [4.732, 4.597, 5.757], [8.635, 9.6, 5.845], [7.455, 8.328, 9.795], [4.355, 9.272, 21.778], [7.16, 5.812, 17.22], [9.456, 5.724, 18.414], [4.201, 5.993, 17.315], [9.504, 2.417, 18.915], [7.124, 0.526, 23.537], [1.826, 9.271, 21.571], [0.584, 2.273, 23.16], [7.124, 7.528, 23.549], [5.732, 4.489, 19.276], [7.123, 4.021, 23.544], [4.68, 4.027, 23.586], [0.561, 1.058, 16.341], [4.68, 7.521, 23.588], [4.359, 2.275, 21.772], [8.345, 7.487, 20.003], [9.034, 0.563, 19.807], [8.212, 3.822, 19.888], [4.171, 9.4, 18.323], [4.127, 1.896, 18.024], [5.829, 2.273, 23.166], [9.602, 9.272, 21.78], [5.547, 0.343, 17.801], [7.132, 9.461, 18.332], [4.116, 5.798, 19.27], [4.682, 0.525, 23.588], [7.075, 5.781, 21.588], [5.827, 9.272, 23.169], [6.735, 6.432, 11.6], [3.258, 7.581, 20.015], [3.892, 2.391, 15.94], [0.578, 5.773, 23.162], [2.384, 2.467, 19.098], [8.99, 9.13, 19.068], [2.743, 0.559, 19.961], [3.241, 7.523, 22.057], [5.823, 5.774, 23.169], [3.284, 4.031, 19.997], [0.488, 3.739, 19.51], [8.488, 7.525, 22.071], [9.512, 8.732, 17.19], [7.073, 9.274, 21.584], [7.379, 5.721, 19.252], [4.358, 5.775, 21.769], [9.936, 4.027, 23.591], [0.474, 8.04, 19.461], [1.877, 7.526, 23.535], [0.783, 1.483, 18.333], [9.604, 5.776, 21.776], [0.48, 5.9, 19.666], [2.304, 9.234, 19.268], [5.654, 0.642, 19.861], [3.244, 4.024, 22.054], [7.064, 1.956, 17.968], [3.177, 3.368, 14.192], [1.83, 2.276, 21.571], [5.777, 6.985, 19.524], [1.877, 4.02, 23.528], [5.625, 5.543, 15.922], [3.246, 0.523, 22.055], [8.492, 4.025, 22.069], [9.937, 0.524, 23.589], [9.606, 2.277, 21.777], [0.582, 9.271, 23.161], [5.595, 3.596, 15.771], [8.494, 0.524, 22.066], [1.877, 0.521, 23.525], [0.246, 9.694, 15.249], [2.189, 5.484, 16.528], [1.828, 5.78, 21.576], [9.935, 7.521, 23.593], [7.079, 2.279, 21.582], [9.426, 2.3, 16.893], [6.415, 6.444, 14.425], [4.608, 5.13, 12.693], [8.639, 9.221, 14.605], [3.568, 5.753, 14.983], [9.008, 7.254, 14.956], [1.183, 7.26, 16.309], [5.441, 1.028, 15.92], [5.686, 8.981, 19.881], [2.488, 3.487, 17.089], [2.455, 0.96, 15.513], [8.045, 0.541, 15.047], [6.212, 2.559, 19.689], [1.597, 0.316, 13.647], [9.145, 5.712, 16.362], [0.457, 4.754, 15.713], [7.368, 2.202, 15.932], [8.1, 6.255, 13.497], [2.013, 5.835, 18.512], [10.108, 3.645, 14.302]]}, "run_times": ["melt and quench of 2 cells with the learned potential PET-MAD, 64 runs (164 atoms): 2,557 to 7,213 s each on 4 vCPUs (AMD EPYC, Intel Xeon).", "r²SCAN relaxation, 128 runs (164 atoms): 101 to 719 s each on 16 vCPUs (AMD EPYC, Intel Xeon).", "HSE06 single point, 4 runs (164 atoms): 594 to 761 s each on 16 vCPUs (AMD EPYC, Intel Xeon)."]}